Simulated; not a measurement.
{"formula": "La21Mn8Sn7C12", "space_group": "Fm-3m", "property": "relaxed structure and formation energy", "method": {"name": "r²SCAN", "program": "dft", "known_error": "On magnetic metals in our tests, it missed measured formation enthalpies by 0.08 eV per atom and volumes by 2% on average. Its competing phases and elements may have used any of our builds. Put on one zero, their energies agreed within 0.13 meV per atom in nine of ten, but about one magnetic run in fifty ended in another state."}, "notes": ["A learned potential took the relaxation's first steps, and DFT finished it. No distortion of lower symmetry was looked for, except any that an order of spins or orbitals brings, so the crystal may be unstable against one.", "The values with spin–orbit coupling rest on a further run, with no atom moved and the spins started along c. All the others leave it out.", "The hull is built from a list of measured and predicted phases of these elements, in the same method. Most of those were relaxed by a learned potential and then loosely by DFT, which in a few left the potential's cell as it was.", "In our tests the cohesive energies of 22 transition metals missed by 0.4 eV per atom on average, and a compound carries its elements' errors in proportion.", "The states at the Fermi level are averaged over about 0.1 eV.", "A label such as La1 counts that element's sites, in the structure's order.", "Our list of phases has no other structure of this formula, so none was compared.", "r²SCAN puts grey tin, the reference for Sn, about 0.1 eV per atom too far below white tin, the metal (against the real difference in Mehl et al., arXiv:2010.07168). So a metal's formation energy can be about 0.1 eV too high for each Sn atom, as our fit to measured intermetallics also finds, with a wide scatter. That changes its energy above the hull only where elemental Sn is a competing phase.", "r²SCAN can give a metal moments that are too large, or that the real one lacks, and can choose the wrong order."], "caution": "Some of these results are doubtful; see the notes after them.", "structure": {"cell": {"a": 16.646}, "sites": [["La", "4a", 0, 0, 0], ["La", "32f", 0.1336, 0.1336, 0.1336], ["La", "48i", 0.5, 0.1678, 0.1678], ["Mn", "32f", 0.308, 0.308, 0.308], ["Sn", "4b", 0.5, 0.5, 0.5], ["Sn", "24e", 0.2092, 0, 0], ["C", "48g", 0.1109, 0.25, 0.25]], "relaxed_in": "r²SCAN", "before_relaxation": {"source": "a measured one from the Crystallography Open Database", "space_group": "Fm-3m", "cell": {"a": 16.743}, "sites": [["La", "4a", 0, 0, 0], ["La", "32f", 0.1343, 0.1343, 0.1343], ["La", "48i", 0.5, 0.1708, 0.1708], ["Mn", "32f", 0.3028, 0.3028, 0.3028], ["Sn", "4b", 0.5, 0.5, 0.5], ["Sn", "24e", 0.2112, 0, 0], ["C", "48g", 0.1078, 0.25, 0.25]]}}, "values": {"formation_energy_eV_per_atom": -0.534, "energy_above_hull_meV_per_atom": 0, "cohesive_energy_eV_per_atom": 5.17, "band_gap_eV": 0.0, "states_at_fermi_level_per_eV_per_atom": 0.7, "unenhanced_sommerfeld_coefficient_mJ_per_K2_per_mol_of_atoms": 1.64, "density_g_per_cm3": 6.24, "volume_Å3_per_atom": 24.02, "magnetic_order": "antiferromagnetic", "kind_of_order_is_decided_in_this_method": false, "net_moment_μB_per_formula_unit": 0.0, "formation_energy_with_spin_orbit_eV_per_atom": -0.537, "band_gap_with_spin_orbit_eV": 0.0, "states_at_fermi_level_with_spin_orbit_per_eV_per_atom": 0.7, "dimensions_of_bonding": 3, "is_polar": false, "nearest_neighbours_Å": {"Mn–C": 1.92, "La–C": 2.67, "La–Sn": 3.39}, "neighbours": {"La1": "6 Sn at 3.48 Å and 8 La at 3.85 Å", "La2": "3 C at 2.77 Å, 3 Mn at 3.21 Å, 3 Sn at 3.39 Å and 7 La (1 at 3.85 and 6 at 4.02 Å)", "La3": "2 C at 2.67 Å (87° apart), 2 Mn at 3.25 Å, 3 Sn (2 at 3.46 and 1 at 3.95 Å) and 9 La (1 at 3.87, 4 at 3.95 and 4 at 4.02 Å)", "Mn": "3 C at 1.92 Å, 3 Mn at 2.73 Å and 6 La (3 at 3.21 and 3 at 3.25 Å)", "Sn1": "12 La at 3.95 Å [cuboctahedron]", "Sn2": "9 La (4 at 3.39, 4 at 3.46 and 1 at 3.48 Å)", "C": "2 Mn at 1.92 Å (91° apart) and 4 La (2 at 2.67 and 2 at 2.77 Å) [CMn₂La₄ octahedron, angles 84 to 95°]"}, "lowest_mixture_of_other_formulas": [{"formula": "La3SnC", "space_group": "Pm-3m", "share_of_atoms": 0.428, "formation_energy_eV_per_atom": -0.616, "structure_is_from": "the Materials Project"}, {"formula": "La11Mn3C18", "space_group": "R-3", "share_of_atoms": 0.292, "formation_energy_eV_per_atom": -0.378, "structure_is_from": "the Materials Project"}, {"formula": "La4Sn3", "space_group": "I-43d", "share_of_atoms": 0.141, "formation_energy_eV_per_atom": -0.931, "structure_is_by_analogy": true}, {"formula": "Mn", "share_of_atoms": 0.139}], "energy_above_that_mixture_meV_per_atom": -29}, "measured": ["Measured at 295 K: a = 16.743 Å (Zaikina et al., Chemistry of Materials, 2011; COD 4000718). The relaxed volume is 1.7% smaller. In the measured cell, the relaxed fractional coordinates put every atom within 0.16 Å of its measured place. One La atom's 2 nearest C in the measured crystal lie at a mean of 2.60 Å, and in the relaxed one the same atoms lie at a mean of 2.67 Å. Either the calculation or the measurement may be at fault, since published coordinates are often much less sure than the cell.", "Measured: volume 24.45 Å³/atom (295 K, diffraction)."], "notes_on_the_results": {"notes": ["Through its 3 C, La2 shares edges with 3 Mn, and corners with 9 La (La–C–La 95 to 164°). Through its 2 C, La3 shares an edge with 1 La, and corners with 4 La (La–C–La 95°) and 4 Mn. Through its 3 C, Mn shares edges with 3 La, and corners with 6 La and 3 Mn (Mn–C–Mn 91°). That count leaves out Sn.", "The formation energy is relative to double hcp La, antiferromagnetic δ-Mn (lower in r²SCAN than its usual form), grey Sn and graphite.", "The relaxed crystal is itself among the listed phases, one from the Materials Project, and the Materials Project or the COD lists a sample in its space group.", "The magnetic order is undecided, since the lowest states are too close to rank with confidence.", "Against the structure on which the magnetic orders were first compared, the lowest one's relaxation shifts atoms by up to 0.06 Å."]}, "run_times": {"relaxation_and_ground_state": ["The learned potential PET-OMat, first guess at the structure, which DFT may not use (48 atoms): 15 s on 4 vCPUs (AMD EPYC).", "r²SCAN single point, 6 runs (48 atoms): from 50 s (4×4×4 k-mesh, light settings) to 4.2 min (4×4×4 k-mesh, spin-polarised, light settings) on 4 vCPUs, summing to 16 min.", "r²SCAN single point, 15 runs (spin-polarised, light settings): from 60 s to 6.4 min (both of those: 48 atoms, 4×4×4 k-mesh) on 16 vCPUs, summing to 43 min.", "r²SCAN single point, 5 runs (spin-polarised, light settings): from 6 s (48 atoms, 4×4×4 k-mesh) to 7 s (96 atoms, 32 k-points) on one H100 GPU, summing to 34 s.", "r²SCAN relaxation, 10 runs (spin-polarised): from 89 s (48 atoms, 5×5×5 k-mesh, 2 steps) to 9.0 min (96 atoms, 36 k-points, 10 steps) on 16 vCPUs, summing to 51 min.", "r²SCAN relaxation (48 atoms, 4×4×4 k-mesh, 8 steps): 3.4 min on 4 vCPUs (Intel Xeon 6975P-C).", "r²SCAN relaxation, 3 runs (spin-polarised, 2 steps): from 9 s to 11 s (both of those: 48 atoms, 108 k-points) on one H100 GPU, summing to 29 s.", "r²SCAN single point (48 atoms, 4×4×4 k-mesh, spin-polarised, light settings): 25 s on one H100 GPU.", "r²SCAN single point with band energies (48 atoms, 5×5×5 k-mesh, bands at 20 k-points, spin-polarised): 8 s on one H100 GPU.", "r²SCAN single point with density of states (48 atoms, 16 k-points, 128-point k-mesh for the density of states, spin-polarised): 3.2 min on 4 vCPUs (AMD EPYC 9R45).", "r²SCAN+SOC single point with density of states (48 atoms, 16 k-points, 128-point k-mesh for the density of states): 98 s on one H100 GPU.", "Together these used 27 vCPU-hours and 3.2 min of an H100."]}}